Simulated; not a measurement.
{"formula": "Ti5Zn4Ga", "space_group": "P4/mmm", "property": "electric field gradients and quadrupole couplings", "method": {"name": "r²SCAN", "program": "dft", "known_error": "In our tests on 74 crystals, none a known magnet or with a U, 83 quadrupole couplings lay typically 10% from the measured ones, but small ones can be far off, and in four salts with nearly degenerate d orbitals Fe's Mössbauer splittings were mostly 1.6 to 3 times too large."}, "notes": ["The gradients are for atoms at rest. Vzz is the tensor's principal value of largest size. A coupling is the size of eQVzz/h, for the isotope's tabulated quadrupole moment Q (Stone, IAEA, INDC(NDS)-0833, 2021). A site's number counts its element's sites in the structure's order.", "The gradients are those of the magnetic state, whose order, uneven filling of the orbitals or slight distortion can give a site a gradient or an asymmetry that the structure's symmetry forbids. Where it makes a site's atoms differ, the largest is given. An NQR line leaves out the hyperfine field of that order, which would split it.", "The remaining notes are on the crystal's structure and ground state.", "r²SCAN can give a metal moments that are too large, or that the real one lacks, and can choose the wrong order."], "caution": "The crystal's structure or ground state is in some doubt; see the notes after the results.", "values": {"sites": {"Ti1": {"Vzz_1e21_V_per_m2": 1.7, "asymmetry": 0.0, "isotope": "49Ti", "quadrupole_coupling_size_MHz": 10.2, "highest_NQR_line_MHz": 2.18}, "Ti2": {"Vzz_1e21_V_per_m2": 1.81, "asymmetry": 0.0, "isotope": "49Ti", "quadrupole_coupling_size_MHz": 10.8, "highest_NQR_line_MHz": 2.32}, "Ti3": {"Vzz_1e21_V_per_m2": 1.19, "asymmetry": 0.0, "isotope": "49Ti", "quadrupole_coupling_size_MHz": 7.1, "highest_NQR_line_MHz": 1.52}, "Zn1": {"Vzz_1e21_V_per_m2": -4.61, "asymmetry": 0.0, "isotope": "67Zn", "quadrupole_coupling_size_MHz": 13.6, "highest_NQR_line_MHz": 4.08}, "Zn2": {"Vzz_1e21_V_per_m2": -4.51, "asymmetry": 0.0, "isotope": "67Zn", "quadrupole_coupling_size_MHz": 13.3, "highest_NQR_line_MHz": 3.99}, "Ga": {"Vzz_1e21_V_per_m2": -8.67, "asymmetry": 0.0, "Vzz_axis": "along c", "isotope": "69Ga", "quadrupole_coupling_size_MHz": 35.8, "highest_NQR_line_MHz": 17.9}}}, "structure": {"cell": {"a": 2.807, "c": 19.54}, "sites": [["Ti", "1a", 0, 0, 0], ["Ti", "2g", 0, 0, 0.1992], ["Ti", "2g", 0, 0, 0.398], ["Zn", "2h", 0.5, 0.5, 0.0995], ["Zn", "2h", 0.5, 0.5, 0.2986], ["Ga", "1d", 0.5, 0.5, 0.5]], "relaxed_in": "r²SCAN", "starting_structure": "a calculated one from the Alexandria database"}, "ground_state": {"method": "r²SCAN", "program": "dft", "energy_above_hull_meV_per_atom": 20, "magnetic_order": "ferrimagnetic", "kind_of_order_is_decided_in_this_method": false}, "notes_on_the_results": {"notes": ["At Ti1, Ti2, Ti3, Zn1 and Zn2, a coarser mesh of k-points may change the gradient by up to a quarter, or by 0.04 × 10²¹ V/m² where it is small.", "The remaining notes are on the crystal's structure and ground state.", "The magnetic order is undecided, since the lowest states are too close to rank with confidence."]}, "run_times": {"this_property": ["r²SCAN single point with electric field gradients, 2 runs (10 atoms, spin-polarised): 84 s (1,296 k-points) and 1.9 min (2,646 k-points) on 16 vCPUs (AMD EPYC).", "r²SCAN single point (10 atoms, 1,024 k-points, spin-polarised): 76 s on 16 vCPUs (AMD EPYC).", "Together these used 73 vCPU-minutes."]}}